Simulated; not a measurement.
{"formula": "RbU(BO3)2", "space_group": "R-3", "property": "Bader charges", "method": {"name": "r²SCAN+U (U = 1 eV on uranium), with Bader's analysis of the density", "program": "our DFT code", "known_error": "In our tests on over 100 crystals, our DFT code's and VASP's mean charges of an element differed by 0.01 e in the median, and by about 0.3 e at most, in perchlorates, where our DFT code's match a calculation with all the electrons."}, "notes": ["A Bader charge is not an oxidation state: in a salt it's usually smaller, and in an alloy it also counts how the atoms share the space.", "Our own script averages the atoms' charges, and gives any maximum of the density on a bond between two like atoms of a non-metal or metalloid to those atoms.", "The values leave out spin–orbit coupling.", "The remaining notes are on the crystal's structure and ground state.", "The ground state's moments on uranium are the spins alone, without the orbital moments that spin–orbit coupling brings. The real moments on uranium, and their order, may be quite different, or they may vanish.", "In our tests on UO₂, CeO₂ and CeF₃, the gap in r²SCAN+U was about 1 to 3 eV too narrow (against the measured gaps in Chen and Kaltsoyannis, J. Phys. Chem. C 126, 11426, 2022; Lukens et al., Chemical Science, 2023; and Itoh et al., Journal of Luminescence, 2009).", "With spin–orbit coupling a gap in r²SCAN+U is usually too narrow, so it needn't be nearer the real one than the gap without.", "r²SCAN+U can choose the wrong magnetic order, or give one to a crystal that really has none."], "caution": "The crystal's structure or ground state is in some doubt; see the notes after the results.", "structure": {"cell": {"a": 5.349, "c": 18.005}, "sites": [["Rb", "3a", 0, 0, 0], ["U", "3b", 0, 0, 0.5], ["B", "6c", 0, 0, 0.235], ["O", "18f", 0.0416, 0.4752, 0.9024]], "relaxed_in": "r²SCAN+U (U = 1 eV on uranium)", "starting_structure": "a calculated one from the Alexandria database"}, "values": {"mean_charges_e": {"Rb": 0.9, "U": 2.98, "B": 2.42, "O": -1.45}, "mean_basin_volumes_Å3": {"Rb": 26.2, "U": 15.6, "B": 1.8, "O": 17.2}}, "ground_state": {"method": "r²SCAN+U", "program": "our DFT code", "energy_above_hull_meV_per_atom": 12, "magnetic_order": "antiferromagnetic", "kind_of_order_is_decided_in_this_method": false}, "notes_on_the_results": {"notes": ["The remaining notes are on the crystal's structure and ground state.", "The magnetic order is undecided, since the lowest states are too close to rank with confidence.", "The gap depends on the order: in r²SCAN+U and on the same k-points, another state, with a net moment of 1.0 μB per formula unit, has a gap that is 0.20 eV narrower."]}, "run_times": {"this_property": ["Our DFT code, r²SCAN+U single point with Bader charges (20 atoms, 144 k-points, spin-polarised): 51 s on 16 vCPUs (Intel Xeon)."]}}